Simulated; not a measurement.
{"formula": "Hf3O3N2", "space_group": "Cm", "property": "point defect", "of": {"defect": "Nb on Hf's site", "site": ["Hf", "2a", 0.0527, 0, 0.6809]}, "method": {"name": "HSE06 supercell at one k-point, with the atoms held where r²SCAN left them after a search in PBEsol, and corrected for its size", "program": "VASP 6.6.1, with our DFT code for the band gap and the permittivities, and pydefect 0.10.1 for the correction", "known_error": "Twenty donors' levels were 0.13 eV from measured ones on average, but the eight deeper than 0.1 eV were 0.3 off and the worst 1.2."}, "notes": ["Each charge's spin was chosen in PBEsol, at a k-point that splits degenerate levels, so a higher one may be the true one. Only the nearest neighbours are listed, so longer bonds may be left out.", "The remaining notes are on the crystal's structure and ground state.", "The gap in r²SCAN is typically 20 to 30% too narrow, by our tests."], "caution": "Some of these results are doubtful; see the notes after them.", "structure": {"cell": {"a": 10.465, "b": 4.037, "c": 10.541, "beta": 90.37}, "sites": [["Hf", "2a", 0, 0, 0], ["Hf", "2a", 0.0023, 0, 0.378], ["Hf", "2a", 0.0527, 0, 0.6809], ["Hf", "2a", 0.6686, 0, 0.1891], ["Hf", "2a", 0.7135, 0, 0.5004], ["Hf", "2a", 0.7164, 0, 0.8716], ["O", "2a", 0.1076, 0, 0.1846], ["O", "2a", 0.1689, 0, 0.866], ["O", "2a", 0.8147, 0, 0.3211], ["O", "2a", 0.8191, 0, 0.0563], ["O", "2a", 0.9043, 0, 0.5531], ["O", "2a", 0.9083, 0, 0.8248], ["N", "2a", 0.1591, 0, 0.5114], ["N", "2a", 0.5565, 0, 0.3553], ["N", "2a", 0.5621, 0, 0.0102], ["N", "2a", 0.6225, 0, 0.6931]], "relaxed_in": "r²SCAN", "starting_structure": "a calculated one from the Alexandria database"}, "values": {"host_band_gap_eV": 4.43, "stable_charges": [1, 0, -1, -3], "transition_levels": [{"charges": "+1/0", "above_valence_band_eV": 3.0, "below_conduction_band_eV": 1.43}, {"charges": "0/-1", "above_valence_band_eV": 3.43, "below_conduction_band_eV": 1.0}, {"charges": "-1/-3", "above_valence_band_eV": 4.18, "below_conduction_band_eV": 0.25}]}, "ground_state": {"method": "r²SCAN", "program": "our DFT code", "energy_above_hull_meV_per_atom": 20, "magnetic_order": "none"}, "notes_on_the_results": {"notes": ["Charges from +1 to −3 were calculated, in a supercell of 80 atoms whose images lie 10.5 Å apart. There, at one mean-value k-point, away from Γ, VASP relaxed 19 defect structures with PBEsol, and then, with r²SCAN, the best at each charge that the defect held. A relaxation stops, often at its first step in the second functional, once it is predicted to gain under 4 meV more in the first or 8 meV in the second, and that gain is counted. One that runs out of steps may have up to 50 meV left. The size correction (after Kumagai and Oba) uses a static permittivity of 12 to 22 by axis. Of three sites it is on the one that is lowest at a charge of +1, by 0.31 and 0.42 eV in PBEsol. Its other charges were started only there, and on another site its levels may differ. Of the six sites that Hf has, only three were calculated.", "VASP then ran HSE06 on five of the defect's structures and on the perfect cell, with the atoms held. Those are the states that were stable in r²SCAN or might become so, and the hybrid hasn't tested any other charge. The valence-band top is the perfect cell's highest level, moved by r²SCAN's step from its k-point to the true top, and the gap of 4.4 eV is HSE06's by our DFT code. These values leave out spin–orbit coupling, which narrows the ground state's gap by 0.03 eV.", "As the Fermi level rises through the gap, the defect's charge goes from +1 to 0, then −1, then −3. (+1/0) lies 3.00 eV above the valence-band top and 1.43 eV below the conduction-band bottom. (0/−1) lies 3.43 eV above the valence-band top and 1.00 eV below the conduction-band bottom. (−1/−3) lies 4.18 eV above the valence-band top and 0.25 eV below the conduction-band bottom. It takes more than one electron at once (negative U), and there the charge −2 lies 0.15 eV higher.", "Counting from the valence-band top, the study from r²SCAN's energies, in the same gap, has (+1/0) at 3.06 eV; (0/−1) at 3.40 eV; (−1/−3) at 4.02 eV.", "At a charge of +1, it has 3 N at 1.99 to 2.07 Å and 3 O at 2.01 to 2.30 Å, where Hf had 3 O at 2.05 to 2.29 Å and 3 N at 2.11 to 2.15 Å. At a charge of 0, with one unpaired electron and 86% of the atoms' spin on one Nb, it has 3 O at 2.01 to 2.33 Å and 3 N at 2.11 to 2.16 Å, where Hf had 3 O at 2.05 to 2.29 Å and 3 N at 2.11 to 2.15 Å. At a charge of −1, with two unpaired electrons and 87% of the atoms' spin on one Nb, it has 3 O at 2.11 to 2.40 Å and 3 N at 2.19 to 2.26 Å, where Hf had 3 O at 2.05 to 2.29 Å and 3 N at 2.11 to 2.15 Å. At a charge of −3, it has 2 O at 2.06 to 2.30 Å and 3 N at 2.22 to 2.45 Å, where Hf had 3 O at 2.05 to 2.29 Å and 3 N at 2.11 to 2.15 Å (of which 1 O is now 2.53 Å away), and lies 0.4 Å off the site.", "Where Nb has a partly filled d or f shell, its levels are less sure, since its structures and spins are r²SCAN's, and a hybrid too can misplace such a shell. That near the conduction-band bottom, and at so high a charge, (−1/−3) may not lie in the gap at all, given the error of the correction for the cell's size.", "HSE06 often makes so wide a gap too narrow, by a few tenths of an eV or, in the widest, by over 2 eV, so levels may lie further from one edge or both than is given, and one just inside the true gap may be missed.", "The remaining notes are on the crystal's structure and ground state.", "The crystal lies 20 meV per atom above another structure of this formula, one from our own calculations in space group Cmc2_1."]}, "run_times": {"this_property": ["Our DFT code, r²SCAN single point (16 atoms, 48 k-points): 20 s on 4 vCPUs (AMD EPYC).", "Our DFT code, HSE06 single point with band energies (16 atoms, 24 k-points, bands at 3 k-points): 87 s on 16 vCPUs (AMD EPYC).", "Our DFT code, r²SCAN single point with band energies (16 atoms, 98 k-points, bands at 4 k-points): 25 s on 4 vCPUs (AMD EPYC).", "Our DFT code, r²SCAN DFPT Γ-point phonons, permittivity and Born charges with their ground state (16 atoms, 48 k-points, further k-points of its own for the field's response): 89 s on 16 vCPUs (AMD EPYC).", "pydefect, finite-size charge corrections, 25 runs: 2 to 3 s each on 4 vCPUs, summing to 55 s.", "Its runs, timed or not, include those on the perfect crystal, and the semilocal search for the defect's structures."]}}